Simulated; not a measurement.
{"formula": "Mg6Pd2Ag", "space_group": "P-3m1", "property": "electric field gradients and quadrupole couplings", "method": {"name": "r²SCAN", "program": "our DFT code", "known_error": "In our tests on 74 crystals, 83 quadrupole couplings of various elements lay typically 10% from the measured ones, and within 25% four times in five, though small ones can be far off."}, "notes": ["The gradients are for atoms at rest. Vzz is the tensor's principal value of largest size. A coupling is the size of eQVzz/h, for the isotope's tabulated quadrupole moment Q (Stone, IAEA, INDC(NDS)-0833, 2021). A site's number counts its element's sites in the structure's order.", "The gradient at Pd is what is left of large parts that cancel. In our repeats of gradients over 0.3 × 10²¹ V/m² that passed our other checks, our DFT code's and VASP's sizes differed by over a quarter at 3 of 36 sites of Pd and 12 of 55 of Pt."], "caution": "Some of these results are doubtful; see the notes after them.", "structure": {"cell": {"a": 4.652, "c": 8.622}, "sites": [["Mg", "2c", 0, 0, 0.3088], ["Mg", "2d", "1/3", "2/3", 0.0969], ["Mg", "2d", "1/3", "2/3", 0.4419], ["Pd", "2d", "1/3", "2/3", 0.7602], ["Ag", "1a", 0, 0, 0]], "relaxed_in": "r²SCAN", "starting_structure": "a calculated one from the Alexandria database"}, "values": {"sites": {"Mg1": {"Vzz_1e21_V_per_m2": 0.64, "asymmetry": 0.0, "Vzz_axis": "along c (towards a neighbouring Ag)", "isotope": "25Mg", "quadrupole_coupling_size_MHz": 3.06, "highest_NQR_line_MHz": 0.919}, "Mg2": {"Vzz_1e21_V_per_m2": 0.22, "asymmetry": 0.0, "Vzz_axis": "along c (along its bonds to Mg and Pd)", "isotope": "25Mg", "quadrupole_coupling_size_MHz": 1.07, "highest_NQR_line_MHz": 0.32}, "Mg3": {"Vzz_1e21_V_per_m2": -0.89, "asymmetry": 0.0, "Vzz_axis": "along c (along its bonds to Mg and Pd)", "isotope": "25Mg", "quadrupole_coupling_size_MHz": 4.28, "highest_NQR_line_MHz": 1.28}, "Pd": {"Vzz_1e21_V_per_m2": -0.96, "asymmetry": 0.0, "isotope": "105Pd", "quadrupole_coupling_size_MHz": 15.3, "highest_NQR_line_MHz": 4.6}, "Ag": {"Vzz_1e21_V_per_m2": 1.25, "asymmetry": 0.0}}}, "ground_state": {"method": "r²SCAN", "program": "our DFT code", "energy_above_hull_meV_per_atom": 41, "magnetic_order": "none"}, "notes_on_the_results": {"notes": ["At Pd and Ag, a coarser mesh of k-points may change the gradient by up to a quarter, or by 0.04 × 10²¹ V/m² where it is small."]}, "run_times": {"this_property": ["Our DFT code, r²SCAN single point with electric field gradients, 2 runs (9 atoms): 7 s (1,536 k-points) and 12 s (3,000 k-points) on 16 vCPUs (AMD EPYC)."]}}